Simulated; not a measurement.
{"formula": "BaSr2V2O8", "space_group": "R-3m", "property": "large polarons", "method": {"name": "r²SCAN, by Fröhlich's model and Feynman's solution of it, from the band masses, the Born charges and the vibrations at Γ", "program": "dft", "known_error": "In our tests on six simple semiconductors and halides, the electrons' coupling lay within 20% of the value that follows from measurements in five (listed by Devreese, arXiv:cond-mat/0004497) and was half of it in CuCl (whose measured phonon we took from memory), and holes, edges of d or f bands and compounds of Pb, Bi or Po weren't tested."}, "notes": ["Masses are in electron masses, at the polar phonons' energy from each band edge, and α is the Fröhlich coupling. The model leaves out short-range forces, which can trap a carrier whatever its α.", "Here k is in the reciprocal vectors of the cell that is given.", "The remaining notes are on the crystal's structure and ground state.", "In our tests on thirteen oxides of pentavalent V, the gap in r²SCAN was from 13% narrower than the measured one to 30% wider, and more often wider."], "caution": "Some of these results are doubtful; see the notes after them.", "values": {"electron_frohlich_coupling": null, "electron_polaron_binding_meV": null, "electron_polaron_mass_m_e": null, "hole_frohlich_coupling": null, "hole_polaron_binding_meV": null, "hole_polaron_mass_m_e": null, "mean_longitudinal_polar_phonon_meV": null}, "structure": {"cell": {"a": 5.651, "c": 20.487}, "sites": [["Ba", "3a", 0, 0, 0], ["Sr", "6c", 0, 0, 0.2036], ["V", "6c", 0, 0, 0.4091], ["O", "6c", 0, 0, 0.3258], ["O", "18h", 0.164, 0.836, 0.562]], "relaxed_in": "r²SCAN", "starting_structure": "a calculated one, made by putting other elements into a structure from the Materials Project or the Crystallography Open Database and relaxing it with the learned potential PET-OMat"}, "ground_state": {"method": "r²SCAN", "program": "dft", "energy_above_hull_meV_per_atom": 0, "magnetic_order": "none"}, "notes_on_the_results": {"notes": ["A vibration at Γ is imaginary, at 96i cm⁻¹, so the crystal would distort. That vibration's kinetic energy is 100% O.", "ε∞ is 3.64. What follows is for the undistorted crystal, and leaves out any vibration that stays imaginary with the long wave's own field. By the others, 1/ε∞ − 1/ε₀, as a mean over directions, is 0.212. The longitudinal polar modes that screen most lie between 20 and 114 meV. One mean stands for them only roughly. Of all this, only ε∞ counts as a value.", "Electrons, at the zone-boundary point k = (0.5, 0, 0.5): the conductivity mass is 2.4, and α uses ⟨√m⟩² = 2.5. Summed over the polar modes, α is 6.39, and with a mean phonon of 41 meV the length √(ħ/2mω) is 6.1 Å. The polaron is bound by 300 meV, and its mass is 24. The polaron's binding and mass are unsure, since so strongly coupled a carrier may well trap itself and hop, which a large polaron's model doesn't describe. None of these numbers for the electrons counts as a value, since the crystal would distort.", "Holes, at the zone-boundary point k = (0, 0, 1.5): the conductivity mass is 2.5, and α uses ⟨√m⟩² = 3.0, over 2 bands. Summed over the polar modes, α is 7.15, and with a mean phonon of 41 meV the length √(ħ/2mω) is 5.6 Å. The polaron is bound by 342 meV, and its mass is 79. With the band's anisotropy, the coupling is taken to add to the polaron's mass as α = 8.03 would in a round band. The bands' mixing, which is left out, would make the polaron heavier. By direction and band, the masses run from about 1.3 to 18 or more, so one mass stands for them only roughly. The polaron's binding and mass are unsure, since so strongly coupled a carrier may well trap itself and hop, which a large polaron's model doesn't describe. None of these numbers for the holes counts as a value, since the crystal would distort, and since in r²SCAN another valley at Γ, or a flat stretch of the band, lies within 0.05 eV of their edge, and the model leaves that out."]}, "run_times": {"this_property": ["r²SCAN DFPT Γ-point phonons, permittivity and Born charges with their ground state (13 atoms, 4×4×4 k-mesh, further k-points of its own for the field's response): 19 s on 16 vCPUs (AMD EPYC).", "r²SCAN single point with band energies (13 atoms, 4×4×4 k-mesh, bands at 98 k-points): 6 s on 16 vCPUs (AMD EPYC).", "r²SCAN single point with band energies, 4 runs (13 atoms, 4×4×4 k-mesh): from 6 s (bands at 3 k-points) to 25 s (bands at 56 k-points) on 4 vCPUs, summing to 50 s.", "Together these used 10 vCPU-minutes."]}}